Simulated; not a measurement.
{"formula": "Ta2VSi6", "space_group": "C222", "property": "optical response and colour of a metal", "method": {"name": "r²SCAN", "program": "dft", "known_error": "In our tests on 21 metals, its reflectance near 633 nm missed the measured one by 4 percentage points in the median, but by 19 to 28 in copper, TiN and AuAl₂, and in an earlier test by 38 in VN."}, "notes": ["The spectrum is that of independent particles, without local fields or spin–orbit coupling. The free electrons' damping isn't calculated, but taken as 0.1 eV. The transitions between bands are smeared by 0.1 eV, and their lifetimes, which would smooth peaks and dips, are left out.", "A reflectance is a flat surface's at normal incidence, and the colour is that of its mirror reflection in daylight. They and ε are means over polarisations. The film is free-standing and has that mean ε, and the sunlight is AM1.5G. The sphere is far smaller than the wavelength, and a value for a range is a mean over photon energy.", "The lowest plasmon is taken as the first energy at which ε₁ rises through zero with an ε₂ under 2, or under 5 if that zero is sharp. The strongest peak of energy loss can lie far higher. Over 8 eV ε₁ often grazes zero, so the plasmon can be many eV wide, and another zero could have counted. Its energy hasn't been tested against measurement."], "values": {"unscreened_plasma_energy_of_free_electrons_eV": 3.25, "least_unscreened_plasma_energy_over_polarisations_eV": 2.92, "polarisation_of_plasmon_and_onset": "along c", "lowest_plasmon_eV": 20.96, "interband_onset_eV": null, "reflectance_percent": {"450 nm": 50, "550 nm": 53, "633 nm": 49, "650 nm": 49}, "permittivity_at_633_nm": {"ε1": 21, "ε2": 18}, "interband_ε2": {"0.5 eV": 36, "0.75 eV": 15, "1 eV": 14, "1.25 eV": 15, "1.5 eV": 18, "2 eV": 19, "3 eV": 21, "5 eV": 23}, "colour_CIELAB": {"L*": 77, "a*": -3, "b*": 2, "C*": 3}, "sunlight_absorbed_by_an_opaque_piece_percent": 50, "daylight_through_a_10_nm_film_percent": 17, "width_of_hyperbolic_range_eV": 0.0, "absorption_of_a_small_sphere_in_water_um2_per_um3": {"400 to 700 nm": 7.3, "700 to 1350 nm": 3.3}, "mean_interband_ε2_from_800_to_2500_nm": 17}, "structure": {"cell": {"a": 4.679, "b": 8.21, "c": 6.485}, "sites": [["Ta", "4k", 0.25, 0.25, 0.664], ["V", "2a", 0, 0, 0], ["Si", "4g", 0, 0.3419, 0], ["Si", "8l", 0.2434, 0.423, 0.3265]], "relaxed_in": "r²SCAN", "starting_structure": "a calculated one from the Alexandria database"}, "ground_state": {"method": "r²SCAN", "program": "dft", "energy_above_hull_meV_per_atom": 20, "magnetic_order": "none"}, "notes_on_the_results": {"notes": ["The free electrons' plasma energy is 3.25 eV (3.0 along a, 2.9 along b and 3.8 along c). The plasmon is given for light polarised along c, where the crystal conducts best. That polarisation's ε₁ first rises through zero at 0.75 eV, but with an ε₂ of 15 that is too damped to count as a plasmon. The lowest zero that is sharp, or has little loss, is the plasmon at 20.96 eV.", "Up to 8 eV, the mean ε₂ of the transitions between bands has local peaks of 26 at 2.4 eV and 23 at 4.9 eV. For light polarised along c, the ε₂ of the transitions between bands is already over 1 at 0.3 eV, the lowest energy that is looked at, so no onset is given. A clear window, in which it stays under 1 just above the plasmon, is looked for only where the plasmon lies under 5 eV.", "At 633 nm, depending on the polarisation, it reflects 50% along a, 48% along b and 49% along c, a contrast of 2 points.", "Between 0.5 and 5 eV, a small sphere of it in water absorbs with its most prominent peak at 0.76 eV, where its cross-section for each volume is 4.2 μm² per μm³ and ε is 0.41 + 15i for the polarisation that absorbs most. By 5 eV that cross-section has risen further, to 23. The sphere's plasmon needs ε₁ near −3.5 and a small ε₂.", "From 4.90 eV to 5.05 eV, ε₁ is negative for one polarisation and positive for another, and that is the widest of several such stretches. But to count as hyperbolic it has to be larger in size than ε₂ in both, and no such range is 0.05 eV wide. Within that stretch it comes nearest at 5.03 eV, where ε is 0.54 + 24i along a, −0.58 + 22i along b and −0.51 + 23i along c."]}, "run_times": {"this_property": ["r²SCAN single point with independent-particle optics (9 atoms, 480 k-points, 240-point k-mesh for the optics, 87 bands, k·p interpolation between the k-points): 63 s on 4 vCPUs (AMD EPYC)."]}}